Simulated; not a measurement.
{"formula": "In2IrO6", "space_group": "P4_2/mnm", "property": "band gap and magnetic moments under pressure", "method": {"name": "r²SCAN, from cells of slightly less and more volume with the shape and atoms relaxed, at 0 K", "program": "dft", "known_error": "In our tests of r²SCAN on nine mostly stiff crystals without moments, the gap's dE/d ln V was on average 1.0 eV from the measured one and its dE/dP 7 meV per GPa, though a soft crystal's error per GPa can be many times that, and those tests say nothing of a magnet's slopes."}, "notes": ["The slopes leave out spin–orbit coupling, which can change them.", "The remaining notes are on the crystal's structure and ground state.", "The magnetic orders were compared without spin–orbit coupling, which is strong on Ir, and can change which is lowest.", "r²SCAN can choose the wrong magnetic order, or give one to a crystal that really has none."], "caution": "Some of these results are doubtful; see the notes after them.", "structure": {"cell": {"a": 4.741, "c": 9.828}, "sites": [["In", "4e", 0, 0, 0.3317], ["Ir", "2a", 0, 0, 0], ["O", "4f", 0.2787, 0.2787, 0], ["O", "8j", 0.3131, 0.3131, 0.3476]], "relaxed_in": "r²SCAN", "starting_structure": "a calculated one from the Alexandria database"}, "values": {"gap_slope_with_pressure_meV_per_GPa": -3.6, "gap_slope_with_log_volume_eV": 0.66, "least_direct_gap_slope_with_log_volume_eV": 0.85, "log_moment_slope_with_log_volume": 1.02, "hydrostatic_bulk_modulus_GPa": 187}, "ground_state": {"method": "r²SCAN", "program": "dft", "energy_above_hull_meV_per_atom": 62, "band_gap_eV": 0.12, "band_gap_with_spin_orbit_eV": 0.09, "magnetic_order": "antiferromagnetic"}, "notes_on_the_results": {"notes": ["With 1% less and more volume (steps of 0.01 in ln V), and the shape and atoms relaxed, in the same magnetic order, the pressure changes by +1.91 and −1.82 GPa, which is a bulk modulus of 187 GPa. Each 1% of volume changes a by 0.40% and c by 0.20%.", "The r²SCAN gap changes by −7 meV when squeezed and by +7 meV when stretched, so dE/d ln V is 0.66 eV and dE/dP is −3.6 meV per GPa.", "The least direct gap changes by −9 meV when squeezed and by +8 meV when stretched, so its dE/d ln V is 0.85 eV and its dE/dP is −4.6 meV per GPa.", "The integral of the spin density's size, which is 0.11 μB per atom, changes by −0.99% when squeezed and by +1.05% when stretched, so d ln m/d ln V is 1.02.", "A slope of under 1 eV in the volume is within the method's error, so even its sign is unsure.", "The remaining notes are on the crystal's structure and ground state.", "The ground state's band edges weren't searched for again with spin–orbit coupling, so its gap with that may be too wide.", "Without a U, the gap in r²SCAN of a compound with moments on an open d shell can be several times too narrow."]}, "run_times": {"this_property": ["r²SCAN relaxation in a fixed cell, 6 runs (36 atoms, 96 k-points, spin-polarised): from 29 s (2 steps) to 62 s (5 steps) on 16 vCPUs (AMD EPYC), summing to 4.4 min.", "r²SCAN single point with band energies, 3 runs (36 atoms, 96 k-points, spin-polarised): from 48 s (bands at 81 k-points) to 55 s (bands at 91 k-points) on 16 vCPUs (AMD EPYC), summing to 2.6 min.", "Together these used 1.9 vCPU-hours."]}}